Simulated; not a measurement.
{"formula": "Zr6MnRu5", "space_group": "Immm", "property": "electric field gradients and quadrupole couplings", "method": {"name": "r²SCAN", "program": "dft", "known_error": "In our tests on 74 crystals, 83 quadrupole couplings of various elements lay typically 10% from the measured ones, and within 25% four times in five, though small ones can be far off."}, "notes": ["The gradients are for atoms at rest. Vzz is the tensor's principal value of largest size. A coupling is the size of eQVzz/h, for the isotope's tabulated quadrupole moment Q (Stone, IAEA, INDC(NDS)-0833, 2021). A site's number counts its element's sites in the structure's order."], "caution": "Some of these results are doubtful; see the notes after them.", "values": {"sites": {"Zr1": {"Vzz_1e21_V_per_m2": null}, "Zr2": {"Vzz_1e21_V_per_m2": 0.6, "asymmetry": 0.48, "isotope": "91Zr", "quadrupole_coupling_size_MHz": 2.54, "highest_NQR_line_MHz": 0.731}, "Mn": {"Vzz_1e21_V_per_m2": -0.68, "asymmetry": 0.49, "Vzz_axis": "along b", "isotope": "55Mn", "quadrupole_coupling_size_MHz": 5.44, "highest_NQR_line_MHz": 1.56}, "Ru1": {"Vzz_1e21_V_per_m2": -2.42, "asymmetry": 0.4, "isotope": "101Ru", "quadrupole_coupling_size_MHz": 26.9, "highest_NQR_line_MHz": 7.85}, "Ru2": {"Vzz_1e21_V_per_m2": 1.12, "asymmetry": 0.39, "isotope": "101Ru", "quadrupole_coupling_size_MHz": 12.4, "highest_NQR_line_MHz": 3.63}, "Ru3": {"Vzz_1e21_V_per_m2": null}}}, "structure": {"cell": {"a": 4.592, "b": 6.496, "c": 13.771}, "sites": [["Zr", "4g", 0, 0.2461, 0], ["Zr", "8l", 0, 0.252, 0.3352], ["Mn", "2b", 0, 0.5, 0.5], ["Ru", "2c", 0.5, 0.5, 0], ["Ru", "4i", 0, 0, 0.1667], ["Ru", "4j", 0.5, 0, 0.3331]], "relaxed_in": "r²SCAN", "starting_structure": "a calculated one from the Alexandria database"}, "ground_state": {"method": "r²SCAN", "program": "dft", "energy_above_hull_meV_per_atom": 31, "magnetic_order": "none"}, "notes_on_the_results": {"notes": ["In 10²¹ V/m², Vzz comes out as −0.43 (asymmetry 0.54) at Zr1 and +0.48 (asymmetry 0.63) at Ru3. That isn't given as a value, since it changes much with the k-points.", "At Mn, a coarser mesh of k-points changes the gradient by 10%.", "By Löwdin's projections, Mn's d orbitals hold 6.03 electrons, and dxy + dx²−y² − (dxz + dyz)/2 − dz² is −0.02, with z along the axis of Vzz. These counts move charge from anions to cations, so they compare only between sites with like neighbours, and to about 0.03 electron. A positive imbalance makes Vzz more positive, but uneven p orbitals, which aren't counted, often outweigh it.", "At Zr2, Ru1 and Ru2, a coarser mesh of k-points may change the gradient by up to a quarter, or by 0.04 × 10²¹ V/m² where it is small."]}, "run_times": {"this_property": ["r²SCAN single point with electric field gradients, 2 runs (12 atoms): 15 s (480 k-points) and 23 s (960 k-points) on 16 vCPUs (AMD EPYC).", "r²SCAN single point (12 atoms, 480 k-points): 22 s on 16 vCPUs (AMD EPYC).", "Together these used 16 vCPU-minutes."]}}